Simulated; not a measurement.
{"formula": "Ti2CrB6", "space_group": "P6/mmm", "property": "orbital make-up of the electronic states", "method": {"name": "r²SCAN, with Löwdin's projections of the states", "program": "our DFT code", "known_error": "In our tests on 61 crystals, our DFT code and VASP agreed within 0.05 eV on a centre and 1 point on a share nine times in ten, but another choice of orbitals often changes a share by 10 to 60% of itself, and typically moves a centre by 0.1 eV, or by 0.3 for an early metal's d and 0.7 for a metal's p."}, "notes": ["Our DFT code projects the states on free atoms' orbitals, made orthogonal by Löwdin's method, and our own script averages over energy, so counts and shares are approximate.", "A shell's centre is the mean energy of the middle 80% of its filled states, over all its element's atoms, and its marks are the means around their 10% and 90% points. Its count includes its share of the bonds, so a formally empty shell has one too.", "Energies are from the Fermi level, and states are counted down to −17 eV. A shell may have gaps between its marks, so its centre is a mean and needn't be a level. Weight in a distant band can pull a mark far out, and the centre too.", "Densities of states are of both spins, and are converged to about 5%, except beside narrow peaks and in dips. Those at the Fermi level are averaged over about 0.1 eV, so beside a steep edge they take in its tail.", "The rest of the states lies in shells that aren't named, such as most elements' outer s, or in no orbital, as between the atoms. Most metals' empty p shells aren't projected on, so their neighbours' counts and shares take in part of that weight.", "The remaining notes are on the crystal's structure and ground state.", "r²SCAN puts the magnetic metals Cr, Fe and Co too low in energy beside many of their compounds, so one that has been made can seem unstable, most of all where that element is among its competing phases.", "r²SCAN can give a metal moments that are too large, or that the real one lacks, and can choose the wrong order."], "structure": {"cell": {"a": 5.202, "c": 3.181}, "sites": [["Ti", "2c", "1/3", "2/3", 0], ["Cr", "1a", 0, 0, 0], ["B", "6k", 0.3316, 0, 0.5]], "relaxed_in": "r²SCAN", "starting_structure": "a calculated one from the Alexandria database"}, "values": {"filled_shells": {"Ti 3d": {"electrons_per_atom": 2.9, "centre_eV": -3.3, "lower_mark_eV": -8.3, "upper_mark_eV": -0.6}, "Cr 3d": {"electrons_per_atom": 5.0, "centre_eV": -2.71, "lower_mark_eV": -6.7, "upper_mark_eV": -0.4}, "B 2p": {"electrons_per_atom": 2.6, "centre_eV": -5.43, "lower_mark_eV": -10.3, "upper_mark_eV": -2.6}}, "states_at_the_fermi_level_per_eV_per_atom": 0.18, "mean_states_per_eV_per_atom_in_ranges_from_the_fermi_level": {"−1.5 to 0 eV": 0.26, "−0.3 to 0 eV": 0.24, "0 to 0.3 eV": 0.16, "0 to 1.5 eV": 0.31}, "shares_at_the_fermi_level_percent": {"Ti 3d": 41, "Cr 3d": 41, "B 2p": 15, "the rest": 2}, "states_at_the_fermi_level_per_eV_per_atom_of_its_element": {"Ti 3d": 0.34, "Cr 3d": 0.66, "B 2p": 0.041}}, "ground_state": {"method": "r²SCAN", "program": "our DFT code", "energy_above_hull_meV_per_atom": 12, "magnetic_order": "ferromagnetic"}, "notes_on_the_results": {"notes": ["Within 1.5 eV of the Fermi level the density of states, per eV and atom and averaged over about 0.1 eV, is highest (0.48) at +1.40 eV. Within 1.5 eV of the Fermi level it is lowest (0.15) at +0.10 eV."]}, "run_times": {"this_property": ["Our DFT code, r²SCAN single point with density of states (9 atoms, 704 k-points, 4,725-point k-mesh for the density of states, spin-polarised): 19 s on 16 vCPUs (AMD EPYC)."]}}